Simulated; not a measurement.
{"step": "NH* → H* + N*", "face": "Rh(211)", "about": "Part of a network of reactions for the thermal atomic layer deposition of Rh on itself. The slab was cut from the crystal at rev-vdW-DF2's lattice (a = 3.811 Å), and is 8.4 Å thick, with its lowest 50% of atoms held. It has (111) terraces three atoms wide, between (100) steps. In rev-vdW-DF2's tests of this slab with Cl, CO and an adatom, a finer k-mesh than the energies' moved an energy of adsorption by up to 0.02 eV (1.3%), a wider cell (where the site was the same) by 0.006 eV (0.4%), and more held layers by 0.03 eV (1.7%), where the percentages are of those energies' mean size. The clean slab has no moment in rev-vdW-DF2, but r²SCAN+rVV10 has a magnetic state that is 2 meV an atom lower, which isn't used.", "method": "Plane-wave PAW DFT in our DFT code. rev-vdW-DF2 made the structures and vibrations, from starts that learned potentials proposed, and r²SCAN+rVV10, optB88-vdW and RPBE are single points on those structures. optB88-vdW is close kin to rev-vdW-DF2, so their agreement shows little, and RPBE has no dispersion, so it binds large fragments too weakly. A star marks what is adsorbed. Each fragment is alone in its cell on a clean face, where a film that grows is crowded and rough. Energies are electronic, with no zero-point energy unless they say so. The slab is Rh72, with its lowest 36 atoms held, in a cell of 1.07 nm² by 22.5 Å, with a dipole correction. Its k-mesh is 2×2 shifted for structures and 3×3 for energies, which are extrapolated from a Gaussian smearing of 0.2 eV. Each energy had a search for lower electronic states. rev-vdW-DF2's also tested for a magnet, and the other methods have spin only where it found one. Wavenumbers are with the slab held still, so by the reduced mass the stretch of a bond to one of its atoms is too low, by up to about half where that atom is much the lighter. Reactants and products are each at their lowest found, and apart, from runs that aren't among those timed here. Atoms count as bonded within 1.22 times the sum of their covalent radii plus 0.1 Å, and hollows of different stacking aren't told apart.", "search": "The learned potential PET-MAD began 18 scans and 40 guesses with the bonds half made, and refined the lowest, which it also tried at 24 other places. Another learned potential climbed from 32 copies of the lowest tops. DFT tried 3 of the lowest paths, and a lower one may exist. Moves between sites and conformers are taken to be faster than the step. One calculator jumped between all these structures, which is the likely cause of any warning on its trajectory's energy.", "known_errors": ["Against 15 barriers of small molecules on Ru, Rh, Ir and NiAl, derived from measurements (three are those of functionals that match molecular beams, one of them RPBE), the mean absolute error was 0.41 eV (46% of the mean size) in rev-vdW-DF2, 0.50 (55%) in r²SCAN+rVV10, 0.35 (39%) in optB88-vdW and 0.16 (18%) in RPBE. On average rev-vdW-DF2 put the 7 from the gas 0.56 eV (77%) too low, the 5 splittings on the surface 0.29 eV (31%) too low and the 3 recombinations 0.28 eV (22%) too high. In rev-vdW-DF2, 29 differences between them of over 0.2 eV (0.87 on average) were 58% off, and 86% had the right sign. So rev-vdW-DF2 missed our pass mark (0.2 eV and 25%, with differences under 50% off and 85% right in sign). RPBE met it. Trends between faces are barely tested. No measured case had a halogen, a precursor or a large ligand, or was on Mo or a silicide.", "A random 162 steps were searched again on PET-MAD alone, about three times as hard and from another seed. In rev-vdW-DF2 its top was over 0.1 eV lower (about 14% of a typical barrier) in 24, and that much higher in 11. Only 10 of the lower ones were converged saddles that lead to the products, and those were at most 0.5 eV lower.", "As a test of the program alone, VASP made r²SCAN+rVV10 single points on the same structures for 1099 steps of smaller fragments without spin. Its barriers differed from our DFT code's by a mean 0.004 eV (0.6% of their mean size), and by at most 0.03."], "outcome": "The top is a saddle that was converged on DFT's forces, with a negative curvature along its mode. DFT relaxations from its two sides gave the structures before and after it. Those could stop at 0.05 eV/Å, so either may be a shelf and no true minimum.", "top_above_the_reactants_eV": {"rev-vdW-DF2": 1.06, "r²SCAN+rVV10": 1.08, "optB88-vdW": 1.11, "RPBE": 1.09, "range": "0.05 eV, 5% of their mean size (0.05 eV without RPBE)"}, "reaction_energy_eV": {"rev-vdW-DF2": -0.13, "r²SCAN+rVV10": -0.22, "optB88-vdW": -0.1, "RPBE": -0.1, "range": "0.12 eV, 87% of their mean size (0.12 eV without RPBE)", "signs": "agree"}, "rates": {"about": "By transition-state theory, at kT/h over the highest in free energy of the top and the two sides, with no tunnelling, diffusion or count of equivalent paths. Where two fragments meet, a constant is per site, and is to be multiplied by both coverages. The adsorbate's atoms vibrate harmonically on a rigid slab, with imaginary modes and those under 50 cm⁻¹ raised to that, which understates the entropy of what is loosely bound.", "°C": [200, 300, 400], "forward": {"rev-vdW-DF2_zero_point_change_to_the_top_eV": -0.16, "rev-vdW-DF2_prefactor_over_the_top_at_300_°C_per_s": "1.2e+13", "log10_rate_constant_per_s": {"rev-vdW-DF2": [3.4, 5.1, 6.4], "r²SCAN+rVV10": [3.2, 5.0, 6.2], "optB88-vdW": [2.9, 4.7, 6.0], "RPBE": [3.1, 4.9, 6.2], "range": [0.5, 0.4, 0.4], "range_without_RPBE": [0.5, 0.4, 0.4]}}, "backward": {"rev-vdW-DF2_zero_point_change_to_the_top_eV": -0.03, "rev-vdW-DF2_prefactor_over_the_top_at_300_°C_per_s": "9.9e+12", "log10_rate_constant_per_s": {"rev-vdW-DF2": [0.6, 2.9, 4.4], "r²SCAN+rVV10": [-0.6, 1.9, 3.6], "optB88-vdW": [0.5, 2.7, 4.3], "RPBE": [0.6, 2.8, 4.4], "range": [1.2, 1.0, 0.8], "range_without_RPBE": [1.2, 1.0, 0.8]}}}, "in_rev-vdW-DF2": {"apart": {"NH*": "N to 3 Rh", "H*": "H to 2 Rh", "N*": "N to 3 Rh"}, "along_the_path": {"before": {"eV_against_the_top_on_the_structures_mesh": -1.06, "parting_N1–H2_Å": 1.03, "bonded": "N to 3 Rh"}, "top": {"eV_against_the_top_on_the_structures_mesh": 0.0, "parting_N1–H2_Å": 1.46, "bonded": "N to 3 Rh; H to 1 Rh"}, "after": {"eV_against_the_top_on_the_structures_mesh": -1.04, "parting_N1–H2_Å": 3.27, "bonded": "N to 3 Rh; H to 3 Rh"}}, "at_the_top": {"bonds_to_the_slab_Å": {"N1–Rh(s)": [1.9, 1.9, 2.01], "H2–Rh(s)": [1.65]}, "bader_charge_e": -0.57, "bader_charges_e": {"N1": -0.71, "H2": 0.14}, "work_function_eV": {"clean": 5.15, "with_it": 5.21}, "d_band_centre_of_the_bonded_atoms_when_clean_eV": -1.68, "largest_move_of_a_slab_atom_Å": 0.14, "wavenumbers_cm-1": "1150i 377 404 505 507 1741", "structure_Å": "N1 0.00 0.00 0.89; H2 -0.92 -1.13 1.01; Rh(s) -0.83 -1.02 -0.64; Rh(s) 1.71 -0.16 0.08; Rh(s) -0.50 1.65 0.08"}}, "run_times": ["a search for a fragment's poses with the learned potential PET-MAD (74 atoms): 87 s on 16 vCPUs (AMD EPYC).", "a search for a step's saddles with the learned potential PET-MAD (74 atoms): 930 s on 16 vCPUs (Intel Xeon).", "rev-vdW-DF2 search for a saddle and its ends in our DFT code, with the learned potential PET-MAD choosing the steps (74 atoms): 628 s on 16 vCPUs (AMD EPYC).", "rev-vdW-DF2 relaxation of a slab in our DFT code (72 atoms): 34 s on 16 vCPUs (AMD EPYC).", "rev-vdW-DF2 single point on a slab in our DFT code, with a search for lower electronic states, 3 runs (72 to 74 atoms): 15 to 987 s each on 16 vCPUs (AMD EPYC, Intel Xeon).", "r²SCAN+rVV10 single point on a slab in our DFT code, with a search for lower electronic states, 2 runs (72 to 74 atoms): 139 to 154 s each on 16 vCPUs (AMD EPYC).", "optB88-vdW single point on a slab in our DFT code, with a search for lower electronic states, 2 runs (72 to 74 atoms): 33 to 54 s each on 16 vCPUs (AMD EPYC).", "RPBE single point on a slab in our DFT code, with a search for lower electronic states, 2 runs (72 to 74 atoms): 38 to 70 s each on 16 vCPUs (AMD EPYC, Intel Xeon).", "searches for saddles and their ends with a learned potential, and not DFT (74 atoms): 16 s on one shared H100.", "rev-vdW-DF2 force constants of an adsorbate by finite differences in our DFT code (74 atoms): 472 s on 16 vCPUs (Intel Xeon)."]}